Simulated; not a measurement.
{"formula": "C16H22CuN4O10", "space_group": "P-1", "property": "effective masses", "method": {"name": "r²SCAN+rVV10 without spin–orbit coupling or phonons, as the bare bands' conductivity masses, averaged over each edge's carriers at 300 K", "program": "The DFT code and BoltzTraP2 26.3.1"}, "notes": ["A carrier's mass is the harmonic mean over directions.", "The distance to the next band is the least at one k-point, among the states within 0.1 eV of the edge.", "A density-of-states mass is that of one band with both spins which would hold as many carriers.", "The moments are held in their order, which a real crystal may have lost at 300 K. Another order, even of nearly the same energy, can halve or double a heavy mass.", "Values are capped at 50 mₑ. A heavier mass is only rough, and the interpolation's noise can make it far too light.", "Coordinates of k are in the reciprocal axes of the conventional cell.", "The remaining notes are on the crystal's structure and ground state.", "r²SCAN binds monovalent Cu in oxides too weakly against divalent Cu and the metal, by about 0.1 eV for each Cu atom in our test against measurement. So it makes Cu₂O unstable against CuO and Cu, though the real one is stable.", "Without a U, the gap in r²SCAN+rVV10 of a compound with moments on an open d shell can be several times too narrow.", "r²SCAN+rVV10 can choose the wrong magnetic order, or give one to a crystal that really has none."], "caution": "Some of these results are doubtful; see the notes after them.", "values": {"electron_mass_mₑ": "over 50", "electron_masses_by_direction_mₑ": {"along [1−10]": 49, "at 14° from [110]": "over 50", "at 11° from the normal to the ab plane": "over 50"}, "electron_density_of_states_mass_mₑ": 15, "effective_density_of_conduction_states_at_300_K_per_cm3": 1.5e+21, "conduction_bottom_at": "zone-boundary point k = (0, 0.5, 0)", "distance_to_the_next_conduction_band_of_its_spin_eV": 0.91, "distance_to_the_conduction_bottom_of_the_other_spin_eV": 0.92, "hole_mass_mₑ": "over 50", "hole_masses_by_direction_mₑ": {"at 5° from [1−10]": 20, "at 11° from [110]": "over 50", "at 10° from the normal to the ab plane": "over 50"}, "hole_density_of_states_mass_mₑ": 13, "effective_density_of_valence_states_at_300_K_per_cm3": 1.1e+21, "valence_top_at": "zone-boundary point k = (−0.5, 0.5, 0.5)", "distance_to_the_next_valence_band_of_its_spin_eV": 0.24, "distance_to_the_valence_top_of_the_other_spin_eV": 0.23}, "structure": {"cell": {"a": 6.793, "b": 7.878, "c": 9.432, "alpha": 96.72, "beta": 108.7, "gamma": 104.4}, "sites": [["N", "2i", 0.2378, 0.1586, 0.6778], ["N", "2i", 0.277, 0.9276, 0.5264], ["H", "2i", 0.0791, 0.6003, 0.9154], ["H", "2i", 0.2051, 0.3566, 0.8216], ["H", "2i", 0.2054, 0.5663, 0.6379], ["H", "2i", 0.2252, 0.0772, 0.7558], ["H", "2i", 0.2362, 0.4557, 0.3881], ["H", "2i", 0.2717, 0.151, 0.3316], ["H", "2i", 0.3107, 0.8701, 0.6191], ["H", "2i", 0.2783, 0.8674, 0.4256], ["H", "2i", 0.3042, 0.4435, 0.1643], ["H", "2i", 0.36, 0.6318, 0.0047], ["H", "2i", 0.4058, 0.2892, 0.1374], ["Cu", "1a", 0, 0, 0], ["C", "2i", 0.214, 0.7585, 0.1395], ["C", "2i", 0.2201, 0.3239, 0.7116], ["C", "2i", 0.2191, 0.4341, 0.6099], ["C", "2i", 0.236, 0.7003, 0.9872], ["C", "2i", 0.2368, 0.3702, 0.4705], ["C", "2i", 0.2574, 0.2025, 0.4379], ["C", "2i", 0.259, 0.0927, 0.5459], ["C", "2i", 0.2765, 0.8388, 0.8939], ["O", "2i", 0.1419, 0.8902, 0.1602], ["O", "2i", 0.1796, 0.9591, 0.8864], ["O", "2i", 0.2645, 0.6705, 0.2399], ["O", "2i", 0.2758, 0.3278, 0.0994], ["O", "2i", 0.3968, 0.8287, 0.8194]], "relaxed_in": "r²SCAN+rVV10", "starting_structure": "a measured one from the Crystallography Open Database"}, "ground_state": {"method": "r²SCAN+rVV10", "program": "dft", "energy_above_hull_meV_per_atom": 146, "magnetic_order": "ferromagnetic", "kind_of_order_is_decided_in_this_method": false}, "notes_on_the_results": {"notes": ["Electrons, whose edge lies at the zone-boundary point k = (0, 0.5, 0): 49.1 mₑ along [1−10], 1400 at 14° from [110] and 4600 at 11° from the normal to the ab plane, with a harmonic mean of 140. Their density-of-states mass, that of one band with both spins which would hold as many carriers as all their valleys do, is 15.1 mₑ. At the edge's own wavevector, the next band of its spin lies 0.92 eV higher. Among the states within 0.1 eV of the edge, that vertical distance falls to about 0.91 eV. The other spin's edge lies about 0.92 eV higher.", "Holes, whose edge lies at the zone-boundary point k = (−0.5, 0.5, 0.5): 19.8 mₑ at 5° from [1−10], 240 at 11° from [110] and 490 at 10° from the normal to the ab plane, with a harmonic mean of 53. Their density-of-states mass, that of one band with both spins which would hold as many carriers as all their valleys do, is 12.6 mₑ. At the edge's own wavevector, the next band of its spin lies 0.37 eV lower. Among the states within 0.1 eV of the edge, that vertical distance falls to about 0.24 eV. The other spin's edge lies about 0.23 eV lower.", "HSE06 puts the conduction bottom at zone-boundary point k = (0.5, 0, 0), so the electrons' masses may differ from these.", "HSE06 puts the valence top at zone-boundary point k = (0.5, 0, 0), so the holes' masses may differ from these.", "The gap of these bands, 2.05 eV, is well under HSE06's, 3.90, but HSE06 can overstate the gaps of such compounds, so either may be the nearer.", "The remaining notes are on the crystal's structure and ground state.", "The magnetic order is undecided, since the lowest states are too close to rank with confidence."], "on_the_method": {"known_error": "We have no test on magnets or on crystals of molecules or on bands as narrow as its electrons' and holes', whose masses depend strongly on the functional, and whose real carriers often hop as small polarons."}}, "run_times": {"this_property": ["r²SCAN+rVV10 single point with band energies, 5 runs (53 atoms, 96 k-points, spin-polarised): from 35 s (bands at 1 k-point) to 92 s (bands at 62 k-points) on 16 vCPUs, summing to 5.7 min.", "BoltzTraP2, band interpolation and Boltzmann transport (53 atoms, 7 bands, 161 irreducible k-points): 5 s on 4 vCPUs (AMD EPYC).", "Together these used 92 vCPU-minutes."]}}